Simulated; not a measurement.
{"formula": "Ga4Sb3As", "space_group": "I-42m", "property": "electronic permittivity and Born charges", "method": {"name": "HSE06 perturbation theory, with the ions held, on the structure from r²SCAN+rVV10", "program": "dft", "known_error": "In our tests of HSE06 on 19 crystals without moments, the electronic permittivity was typically 2% from the measured one, and at worst 35% too low."}, "notes": ["The structure's stability wasn't tested in HSE06.", "The values leave out spin–orbit coupling.", "The remaining notes are on the crystal's structure and ground state.", "Without spin–orbit coupling, a narrow gap in r²SCAN+rVV10 of a compound of Sb, Te, Hg or Tl can be too wide as well as too narrow.", "With spin–orbit coupling a gap in r²SCAN+rVV10 is usually too narrow, so it needn't be nearer the real one than the gap without."], "caution": "Some of these results are doubtful; see the notes after them.", "structure": {"cell": {"a": 5.991, "c": 11.97}, "sites": [["Ga", "8i", 0.2371, 0.2371, 0.3794], ["Sb", "2a", 0, 0, 0], ["Sb", "4d", 0, 0.5, 0.25], ["As", "2b", 0, 0, 0.5]], "relaxed_in": "r²SCAN+rVV10", "starting_structure": "a calculated one from the Open Quantum Materials Database"}, "values": {"electronic_permittivity": null, "refractive_index": null, "principal_refractive_indices": null, "birefringence": null, "reflectance_below_the_gap": null, "electronic_polarisability_Å3_per_formula_unit": null, "electronic_permittivity_tensor": null, "born_charges_e": null}, "ground_state": {"method": "r²SCAN+rVV10", "program": "dft", "energy_above_hull_meV_per_atom": 15, "magnetic_order": "none"}, "notes_on_the_results": {"notes": ["The numbers that follow are only as calculated, and are too unsure to count as results. The response to a field didn't converge with the k-points of our usual mesh, and no finer one was run.", "Electronic permittivity ε∞, with the ions held: 11.87 in the plane of a and b and 12.01 along c, with a mean of 11.92. Well below the gap and above the vibrations, the mean gives a refractive index of 3.452, and the birefringence is 0.020, with the higher index for a field along c.", "Born charges in e, as means over directions: Ga +1.91, Sb1 −1.67 (principal values −1.88, −1.88 and −1.26), Sb2 −1.77 (principal values −1.97, −1.67 and −1.67), As −2.44.", "Where the gap without exact exchange is narrow or closed, as it is here, HSE06's electronic permittivity can be far off."]}, "run_times": {"this_property": ["HSE06 single point (8 atoms, 36 k-points): 19 s on 16 vCPUs (AMD EPYC).", "HSE06 DFPT permittivity and Born charges with their ground state (8 atoms, 36 k-points): 11 min on 16 vCPUs (AMD EPYC).", "Together these used 3.0 vCPU-hours."]}}